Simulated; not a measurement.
{"series": "Mo on In in In₂O₃", "what_changes": "the dopant's concentration, and with it the shape of its ordered array", "about": "These values are gathered from the members' own records, and the series may have further members that aren't given here. A pair of members is compared in the methods that have both. The methods disagree on it if two put it in opposite orders, each by more than any stated margin, and it's otherwise too close to tell if one is within that margin. Signs are counted likewise. A percentage is null where the mean size is within the margin. Agreement between methods doesn't show that they're right.", "quantities": [{"quantity": "free electrons for each dopant, with holes negative", "methods_and_checks": ["Plane-wave PAW calculations in VASP 6.6.1 (our patched build) of ordered supercells with the undoped lattice, on r²SCAN's structures (with rVV10 in a layered host), with no spin–orbit coupling. Our own script unfolds their bands onto the host's."], "members": [{"member": "1.56% of the In sites (4.8×10²⁰ cm⁻³)", "note": "It takes the site In 8b, beside 6 O. Another site or form lies close, and the other methods might prefer it. In r²SCAN, TASK and LAK it has a moment. In r²SCAN, TASK and LAK its own states pin the Fermi level, so its carriers are a rough estimate, which is very sensitive to its bonds and the k-mesh.", "r²SCAN": 0.36, "TASK": 0.09, "LAK": 0.29}, {"member": "3.12% of the In sites (9.5×10²⁰ cm⁻³)", "note": "It takes the site In 8b, beside 6 O. Another site or form lies close, and the other methods might prefer it. In HSE06, r²SCAN, TASK and LAK it has a moment. In r²SCAN and LAK its own states pin the Fermi level, so its carriers are a rough estimate, which is very sensitive to its bonds and the k-mesh. In HSE06 and TASK other states lie between the host's edges, so the cell's own gap is narrower.", "HSE06": 0.0, "r²SCAN": 0.22, "TASK": 0.0, "LAK": 0.12}, {"member": "6.25% of the In sites (1.9×10²¹ cm⁻³)", "note": "It takes the site In 8b, beside 6 O. Another site or form lies close, and the other methods might prefer it. In HSE06, r²SCAN, TASK and LAK it has a moment. In r²SCAN and LAK its own states pin the Fermi level, so its carriers are a rough estimate, which is very sensitive to its bonds and the k-mesh. In HSE06 and TASK a band edge isn't well defined.", "HSE06": 0.0, "r²SCAN": 0.11, "TASK": 0.0, "LAK": 0.06}], "agreement": {"margin": 0.15, "all methods": {"on_each_member's_sign": {"agree": 0, "disagree": 0, "too_close_to_tell": 3}, "on_each_pair's_order": {"agree": 0, "disagree": 0, "too_close_to_tell": 3}}, "TASK against r²SCAN": {"on_each_member's_sign": {"agree": 0, "disagree": 0, "too_close_to_tell": 3}, "on_each_pair's_order": {"agree": 0, "disagree": 0, "too_close_to_tell": 3}, "mean_difference": -0.2, "mean_absolute_difference_as_percent_of_the_mean_size": 87.0, "mean_absolute_difference_in_changes_between_members_as_percent_of_their_mean_size": 64.0}, "LAK against r²SCAN": {"on_each_member's_sign": {"agree": 1, "disagree": 0, "too_close_to_tell": 2}, "on_each_pair's_order": {"agree": 1, "disagree": 0, "too_close_to_tell": 2}, "mean_difference": -0.0733, "mean_absolute_difference_as_percent_of_the_mean_size": 31.9, "mean_absolute_difference_in_changes_between_members_as_percent_of_their_mean_size": 20.0}, "HSE06 against r²SCAN": {"on_each_member's_sign": {"agree": 0, "disagree": 0, "too_close_to_tell": 2}, "on_each_pair's_order": {"agree": 0, "disagree": 0, "too_close_to_tell": 1}, "mean_difference": -0.165, "mean_absolute_difference_as_percent_of_the_mean_size": 100.0, "mean_absolute_difference_in_changes_between_members_as_percent_of_their_mean_size": null}}}, {"quantity": "the gap between the cell's own filled and empty bands, at the undoped lattice, in eV", "methods_and_checks": ["Plane-wave PAW calculations in VASP 6.6.1 (our patched build) of ordered supercells with the undoped lattice, on r²SCAN's structures (with rVV10 in a layered host), with no spin–orbit coupling. Our own script unfolds their bands onto the host's. It's over the k-points that were run, and counts the dopant's own bands. It's negative where they overlap, and isn't given where the carriers are clearly free or a band is partly filled. "], "members": [{"member": "1.56% of the In sites (4.8×10²⁰ cm⁻³)", "note": "It takes the site In 8b, beside 6 O. Another site or form lies close, and the other methods might prefer it. In r²SCAN, TASK and LAK it has a moment. In r²SCAN, TASK and LAK its own states pin the Fermi level, so its carriers are a rough estimate, which is very sensitive to its bonds and the k-mesh."}, {"member": "3.12% of the In sites (9.5×10²⁰ cm⁻³)", "note": "It takes the site In 8b, beside 6 O. Another site or form lies close, and the other methods might prefer it. In HSE06, r²SCAN, TASK and LAK it has a moment. In r²SCAN and LAK its own states pin the Fermi level, so its carriers are a rough estimate, which is very sensitive to its bonds and the k-mesh. In HSE06 and TASK other states lie between the host's edges, so the cell's own gap is narrower.", "HSE06": 0.238, "TASK": 0.117}, {"member": "6.25% of the In sites (1.9×10²¹ cm⁻³)", "note": "It takes the site In 8b, beside 6 O. Another site or form lies close, and the other methods might prefer it. In HSE06, r²SCAN, TASK and LAK it has a moment. In r²SCAN and LAK its own states pin the Fermi level, so its carriers are a rough estimate, which is very sensitive to its bonds and the k-mesh. In HSE06 and TASK a band edge isn't well defined.", "HSE06": 0.32, "TASK": 0.162}], "agreement": {"margin": 0.01, "TASK against HSE06": {"on_each_member's_sign": {"agree": 2, "disagree": 0}, "on_each_pair's_order": {"agree": 1, "disagree": 0}, "mean_difference": -0.139, "mean_absolute_difference_as_percent_of_the_mean_size": 50.0, "mean_absolute_difference_in_changes_between_members_as_percent_of_their_mean_size": 45.1}}}, {"quantity": "the change in the gap between the host's band edges, at the undoped lattice, in eV", "methods_and_checks": ["Plane-wave PAW calculations in VASP 6.6.1 (our patched build) of ordered supercells with the undoped lattice, on r²SCAN's structures (with rVV10 in a layered host), with no spin–orbit coupling. Our own script unfolds their bands onto the host's. None of these functionals has the carriers' dynamical screening, which narrows a real doped crystal's gap, and only the hybrid has part of their exchange. The gap's narrowing by carriers missed our check: for Si in β-Ga₂O₃ and Zn in GaAs, HSE06 gave only about 12% of that inferred from measurements, and the meta-GGAs about 5%. For 11 isovalent dopants in tetrahedral hosts and In₂O₃, HSE06's change of gap, with the lattice free, always had the measured sign, and a median error of 0.02 eV, or 18% (15 to 34% in the meta-GGAs). It missed our check on the differences between one host's dopants. The array's shape matters. For 147 dopants in two shapes of cell, scaled to one concentration, r²SCAN's change of gap differed by a median of 0.012 eV (28% of it), and for one in ten by over 0.04 eV, or more than its own size. The edges are the host's own, at 0.19 of the way from Γ to H and at Γ, and each is the mean of any states that the dopant splits, at one k-point of the cell. Its own states, a split-off one or another valley may lie further into the gap."], "members": [{"member": "1.56% of the In sites (4.8×10²⁰ cm⁻³)", "note": "It takes the site In 8b, beside 6 O. Another site or form lies close, and the other methods might prefer it. In r²SCAN, TASK and LAK it has a moment. In r²SCAN, TASK and LAK its own states pin the Fermi level, so its carriers are a rough estimate, which is very sensitive to its bonds and the k-mesh.", "r²SCAN": 0.041, "TASK": 0.074, "LAK": 0.041}, {"member": "3.12% of the In sites (9.5×10²⁰ cm⁻³)", "note": "It takes the site In 8b, beside 6 O. Another site or form lies close, and the other methods might prefer it. In HSE06, r²SCAN, TASK and LAK it has a moment. In r²SCAN and LAK its own states pin the Fermi level, so its carriers are a rough estimate, which is very sensitive to its bonds and the k-mesh. In HSE06 and TASK other states lie between the host's edges, so the cell's own gap is narrower.", "HSE06": 0.135, "r²SCAN": 0.094, "TASK": 0.122, "LAK": 0.082}, {"member": "6.25% of the In sites (1.9×10²¹ cm⁻³)", "note": "It takes the site In 8b, beside 6 O. Another site or form lies close, and the other methods might prefer it. In HSE06, r²SCAN, TASK and LAK it has a moment. In r²SCAN and LAK its own states pin the Fermi level, so its carriers are a rough estimate, which is very sensitive to its bonds and the k-mesh. In HSE06 and TASK a band edge isn't well defined.", "r²SCAN": 0.2, "LAK": 0.179}], "agreement": {"margin": 0.01, "all methods": {"on_each_member's_sign": {"agree": 3, "disagree": 0}, "on_each_pair's_order": {"agree": 3, "disagree": 0}}, "LAK against r²SCAN": {"on_each_member's_sign": {"agree": 3, "disagree": 0}, "on_each_pair's_order": {"agree": 3, "disagree": 0}, "mean_difference": -0.011, "mean_absolute_difference_as_percent_of_the_mean_size": 9.9, "mean_absolute_difference_in_changes_between_members_as_percent_of_their_mean_size": 13.2}, "TASK against r²SCAN": {"on_each_member's_sign": {"agree": 2, "disagree": 0}, "on_each_pair's_order": {"agree": 1, "disagree": 0}, "mean_difference": 0.0305, "mean_absolute_difference_as_percent_of_the_mean_size": 45.2, "mean_absolute_difference_in_changes_between_members_as_percent_of_their_mean_size": 9.4}}}, {"quantity": "the change in the gap once the lattice is free, in eV", "methods_and_checks": ["Plane-wave PAW calculations in VASP 6.6.1 (our patched build) of ordered supercells with the undoped lattice, on r²SCAN's structures (with rVV10 in a layered host), with no spin–orbit coupling. Our own script unfolds their bands onto the host's. None of these functionals has the carriers' dynamical screening, which narrows a real doped crystal's gap, and only the hybrid has part of their exchange. The gap's narrowing by carriers missed our check: for Si in β-Ga₂O₃ and Zn in GaAs, HSE06 gave only about 12% of that inferred from measurements, and the meta-GGAs about 5%. For 11 isovalent dopants in tetrahedral hosts and In₂O₃, HSE06's change of gap, with the lattice free, always had the measured sign, and a median error of 0.02 eV, or 18% (15 to 34% in the meta-GGAs). It missed our check on the differences between one host's dopants. The array's shape matters. For 147 dopants in two shapes of cell, scaled to one concentration, r²SCAN's change of gap differed by a median of 0.012 eV (28% of it), and for one in ten by over 0.04 eV, or more than its own size. The edges are the host's own, at 0.19 of the way from Γ to H and at Γ, and each is the mean of any states that the dopant splits, at one k-point of the cell. Its own states, a split-off one or another valley may lie further into the gap. To that is added the undoped host's change of gap, in r²SCAN, under the strain that would free the doped cell."], "members": [{"member": "1.56% of the In sites (4.8×10²⁰ cm⁻³)", "note": "It takes the site In 8b, beside 6 O. Another site or form lies close, and the other methods might prefer it. In r²SCAN, TASK and LAK it has a moment. In r²SCAN, TASK and LAK its own states pin the Fermi level, so its carriers are a rough estimate, which is very sensitive to its bonds and the k-mesh.", "r²SCAN": 0.042, "TASK": 0.076, "LAK": 0.043}, {"member": "3.12% of the In sites (9.5×10²⁰ cm⁻³)", "note": "It takes the site In 8b, beside 6 O. Another site or form lies close, and the other methods might prefer it. In HSE06, r²SCAN, TASK and LAK it has a moment. In r²SCAN and LAK its own states pin the Fermi level, so its carriers are a rough estimate, which is very sensitive to its bonds and the k-mesh. In HSE06 and TASK other states lie between the host's edges, so the cell's own gap is narrower.", "HSE06": 0.143, "r²SCAN": 0.101, "TASK": 0.13, "LAK": 0.09}, {"member": "6.25% of the In sites (1.9×10²¹ cm⁻³)", "note": "It takes the site In 8b, beside 6 O. Another site or form lies close, and the other methods might prefer it. In HSE06, r²SCAN, TASK and LAK it has a moment. In r²SCAN and LAK its own states pin the Fermi level, so its carriers are a rough estimate, which is very sensitive to its bonds and the k-mesh. In HSE06 and TASK a band edge isn't well defined.", "r²SCAN": 0.216, "LAK": 0.195}], "agreement": {"margin": 0.01, "all methods": {"on_each_member's_sign": {"agree": 3, "disagree": 0}, "on_each_pair's_order": {"agree": 3, "disagree": 0}}, "LAK against r²SCAN": {"on_each_member's_sign": {"agree": 3, "disagree": 0}, "on_each_pair's_order": {"agree": 3, "disagree": 0}, "mean_difference": -0.0103, "mean_absolute_difference_as_percent_of_the_mean_size": 9.2, "mean_absolute_difference_in_changes_between_members_as_percent_of_their_mean_size": 12.6}, "TASK against r²SCAN": {"on_each_member's_sign": {"agree": 2, "disagree": 0}, "on_each_pair's_order": {"agree": 1, "disagree": 0}, "mean_difference": 0.0315, "mean_absolute_difference_as_percent_of_the_mean_size": 44.1, "mean_absolute_difference_in_changes_between_members_as_percent_of_their_mean_size": 8.5}}}, {"quantity": "the Fermi level's depth into the conduction band, in eV", "methods_and_checks": ["Plane-wave PAW calculations in VASP 6.6.1 (our patched build) of ordered supercells with the undoped lattice, on r²SCAN's structures (with rVV10 in a layered host), with no spin–orbit coupling. Our own script unfolds their bands onto the host's. The rise of the absorption edge, or of the Fermi level over the valence edge, missed our check: for 10 donors in oxides and GaN, HSE06's was always above the measured one, by a median of 0.24 eV, or 82%, and the meta-GGAs' by 0.23 to 0.29 eV. It had the right order in 39 of the 41 pairs of one lab's samples that differ by over 0.05 eV. Between two shapes of cell, for 120 donors and acceptors in r²SCAN, the dopant's effect on the Fermi level differed by a median of 0.006 eV (2% of its depth), and for one in ten by over 0.04 eV (9%). Its effect on the mass differed by under 4% of the mass for nine in ten."], "members": [{"member": "1.56% of the In sites (4.8×10²⁰ cm⁻³)", "note": "It takes the site In 8b, beside 6 O. Another site or form lies close, and the other methods might prefer it. In r²SCAN, TASK and LAK it has a moment. In r²SCAN, TASK and LAK its own states pin the Fermi level, so its carriers are a rough estimate, which is very sensitive to its bonds and the k-mesh.", "r²SCAN": 0.487, "TASK": 0.167, "LAK": 0.41}, {"member": "3.12% of the In sites (9.5×10²⁰ cm⁻³)", "note": "It takes the site In 8b, beside 6 O. Another site or form lies close, and the other methods might prefer it. In HSE06, r²SCAN, TASK and LAK it has a moment. In r²SCAN and LAK its own states pin the Fermi level, so its carriers are a rough estimate, which is very sensitive to its bonds and the k-mesh. In HSE06 and TASK other states lie between the host's edges, so the cell's own gap is narrower.", "r²SCAN": 0.531, "LAK": 0.362}, {"member": "6.25% of the In sites (1.9×10²¹ cm⁻³)", "note": "It takes the site In 8b, beside 6 O. Another site or form lies close, and the other methods might prefer it. In HSE06, r²SCAN, TASK and LAK it has a moment. In r²SCAN and LAK its own states pin the Fermi level, so its carriers are a rough estimate, which is very sensitive to its bonds and the k-mesh. In HSE06 and TASK a band edge isn't well defined.", "r²SCAN": 0.528, "LAK": 0.351}], "agreement": {"margin": 0.03, "all methods": {"on_each_member's_sign": {"agree": 3, "disagree": 0}, "on_each_pair's_order": {"agree": 0, "disagree": 2, "too_close_to_tell": 1}}, "LAK against r²SCAN": {"on_each_member's_sign": {"agree": 3, "disagree": 0}, "on_each_pair's_order": {"agree": 0, "disagree": 2, "too_close_to_tell": 1}, "mean_difference": -0.141, "mean_absolute_difference_as_percent_of_the_mean_size": 27.4, "mean_absolute_difference_in_changes_between_members_as_percent_of_their_mean_size": null}}}, {"quantity": "the rise of the vertical absorption edge with electrons, at the undoped lattice, in eV", "methods_and_checks": ["Plane-wave PAW calculations in VASP 6.6.1 (our patched build) of ordered supercells with the undoped lattice, on r²SCAN's structures (with rVV10 in a layered host), with no spin–orbit coupling. Our own script unfolds their bands onto the host's. None of these functionals has the carriers' dynamical screening, which narrows a real doped crystal's gap, and only the hybrid has part of their exchange. The rise of the absorption edge, or of the Fermi level over the valence edge, missed our check: for 10 donors in oxides and GaN, HSE06's was always above the measured one, by a median of 0.24 eV, or 82%, and the meta-GGAs' by 0.23 to 0.29 eV. It had the right order in 39 of the 41 pairs of one lab's samples that differ by over 0.05 eV."], "members": [{"member": "1.56% of the In sites (4.8×10²⁰ cm⁻³)", "note": "It takes the site In 8b, beside 6 O. Another site or form lies close, and the other methods might prefer it. In r²SCAN, TASK and LAK it has a moment. In r²SCAN, TASK and LAK its own states pin the Fermi level, so its carriers are a rough estimate, which is very sensitive to its bonds and the k-mesh.", "r²SCAN": 0.524, "TASK": 0.235, "LAK": 0.446}, {"member": "3.12% of the In sites (9.5×10²⁰ cm⁻³)", "note": "It takes the site In 8b, beside 6 O. Another site or form lies close, and the other methods might prefer it. In HSE06, r²SCAN, TASK and LAK it has a moment. In r²SCAN and LAK its own states pin the Fermi level, so its carriers are a rough estimate, which is very sensitive to its bonds and the k-mesh. In HSE06 and TASK other states lie between the host's edges, so the cell's own gap is narrower.", "r²SCAN": 0.618, "LAK": 0.435}, {"member": "6.25% of the In sites (1.9×10²¹ cm⁻³)", "note": "It takes the site In 8b, beside 6 O. Another site or form lies close, and the other methods might prefer it. In HSE06, r²SCAN, TASK and LAK it has a moment. In r²SCAN and LAK its own states pin the Fermi level, so its carriers are a rough estimate, which is very sensitive to its bonds and the k-mesh. In HSE06 and TASK a band edge isn't well defined.", "r²SCAN": 0.713, "LAK": 0.512}], "agreement": {"margin": 0.03, "all methods": {"on_each_member's_sign": {"agree": 3, "disagree": 0}, "on_each_pair's_order": {"agree": 2, "disagree": 0, "too_close_to_tell": 1}}, "LAK against r²SCAN": {"on_each_member's_sign": {"agree": 3, "disagree": 0}, "on_each_pair's_order": {"agree": 2, "disagree": 0, "too_close_to_tell": 1}, "mean_difference": -0.154, "mean_absolute_difference_as_percent_of_the_mean_size": 24.9, "mean_absolute_difference_in_changes_between_members_as_percent_of_their_mean_size": 65.1}}}, {"quantity": "the lattice's mean linear strain over the dopants' density, in Å³", "methods_and_checks": ["r²SCAN in VASP 6.6.1 (our patched build): the stress of an ordered supercell, relaxed at the undoped lattice, over the host's stiffness. Against measured lattices, for 17 dopants in Si, Ge, diamond, GaAs, GaSb and two oxides, the median error in the strain over the dopants' density was 0.25 Å³, or 9%, with every sign right, which passed our check. In those oxides, Nb's in SrTiO₃ was 1% too large, and Sn's in In₂O₃ 37% too small. It has no layered host. "], "members": [{"member": "1.56% of the In sites (4.8×10²⁰ cm⁻³)", "note": "It takes the site In 8b, beside 6 O. Another site or form lies close, and the other methods might prefer it. In r²SCAN, TASK and LAK it has a moment. In r²SCAN, TASK and LAK its own states pin the Fermi level, so its carriers are a rough estimate, which is very sensitive to its bonds and the k-mesh.", "r²SCAN": -0.21}, {"member": "3.12% of the In sites (9.5×10²⁰ cm⁻³)", "note": "It takes the site In 8b, beside 6 O. Another site or form lies close, and the other methods might prefer it. In HSE06, r²SCAN, TASK and LAK it has a moment. In r²SCAN and LAK its own states pin the Fermi level, so its carriers are a rough estimate, which is very sensitive to its bonds and the k-mesh. In HSE06 and TASK other states lie between the host's edges, so the cell's own gap is narrower.", "r²SCAN": -0.47}, {"member": "6.25% of the In sites (1.9×10²¹ cm⁻³)", "note": "It takes the site In 8b, beside 6 O. Another site or form lies close, and the other methods might prefer it. In HSE06, r²SCAN, TASK and LAK it has a moment. In r²SCAN and LAK its own states pin the Fermi level, so its carriers are a rough estimate, which is very sensitive to its bonds and the k-mesh. In HSE06 and TASK a band edge isn't well defined.", "r²SCAN": -0.49}]}]}